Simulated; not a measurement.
{"formula": "AuSb2", "space_group": "Pnnm", "property": "Mössbauer parameters", "of": {"nucleus": "121Sb"}, "method": {"name": "r²SCAN+rVV10", "program": "dft", "known_error": "In our tests its isomer shifts missed 16 measured ones by 0.5 mm/s on average, and its quadrupole couplings missed 83 measured ones of various elements, three of them Sb's, by 10% in the median."}, "notes": ["The parameters are for atoms at rest. Velocities are for the γ ray of 37.13 keV. The coupling is eQVzz, for the ground level's tabulated quadrupole moment Q of −543 mb (Stone, IAEA, INDC(NDS)-0833, 2021).", "The isomer shift is against InSb, from the density at the nucleus by a straight line that is fitted to the measured shifts of 16 sites. In our tests that line put InSb itself at +0.47 mm/s, and not at zero. How well it ranks similar crystals hasn't been tested.", "Spin–orbit coupling is left out, which can move the gradients at and beside Au and Sb. In our tests it moved some heavy elements' by next to nothing, and Bi's in Bi₂Se₃ by over half.", "Where the asymmetry is near 1, the signs and Vzz's axis say little."], "caution": "Some of these results are doubtful; see the notes after them.", "values": {"sites": {"Sb": {"isomer_shift_mm_per_s": -2.21, "quadrupole_coupling_mm_per_s": -2.07, "Vzz_1e21_V_per_m2": 4.71, "asymmetry": 0.91, "Vzz_axis": "at 36° to its shortest bond (to Au)"}}}, "structure": {"cell": {"a": 5.424, "b": 6.733, "c": 4.294}, "sites": [["Au", "2a", 0, 0, 0], ["Sb", "4g", 0.2131, 0.3721, 0]], "relaxed_in": "r²SCAN+rVV10", "starting_structure": "a calculated one from the Alexandria database"}, "ground_state": {"method": "r²SCAN+rVV10", "program": "dft", "energy_above_hull_meV_per_atom": 25, "magnetic_order": "none"}, "notes_on_the_results": {"notes": ["At Sb, a coarser mesh of k-points changes the quadrupole coupling by 0.11 mm/s.", "By Löwdin's projections, Sb's valence shell holds 1.83 s and 3.34 p electrons, of which the p orbital along the axis of Vzz holds 1.09 electrons, and the two across it 1.12 each on average. These counts move charge from anions to cations, so they compare only between sites with like neighbours, and to about 0.03 electron. In our tests an imbalance of under 0.2 electron followed the gradient poorly. In a few test crystals an s electron was worth about −19 mm/s of shift, and a p electron +1.", "The remaining notes are on the crystal's structure and ground state.", "The crystal lies 25 meV per atom above another structure of this formula, a measured one (COD 9016730) in space group Pa-3."]}, "run_times": {"this_property": ["r²SCAN+rVV10 single point with electric field gradients, 2 runs (6 atoms): 17 s (2,464 k-points) and 43 s (1,188 k-points) on 16 vCPUs (Intel Xeon).", "r²SCAN+rVV10 single point (6 atoms, 560 k-points): 52 s on 4 vCPUs (Intel Xeon).", "Together these used 19 vCPU-minutes."]}}